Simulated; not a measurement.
{"formula": "Mg2Cd2Te3Se", "space_group": "C2", "property": "point defect", "of": {"defect": "Al on Mg's site"}, "method": {"name": "HSE06 supercell at one k-point, with the atoms held where r²SCAN+rVV10 left them after a search in PBEsol, and corrected for its size", "program": "VASP 6.6.1, with our DFT code for the band gap and the permittivities, and pydefect 0.10.1 for the correction"}, "notes": ["Charges from +1 to −1 were calculated, in a supercell of 48 atoms whose images lie 11.9 Å apart. There, at one mean-value k-point, away from Γ, VASP relaxed ten defect structures with PBEsol, and then, with r²SCAN+rVV10, the best at each charge that the defect held. A relaxation stops, often at its first step in the second functional, once it is predicted to gain under 4 meV more in the first or 8 meV in the second, and that gain is counted. One that runs out of steps may have up to 50 meV left. The size correction (after Kumagai and Oba) uses a static permittivity of 8.5 to 8.6 by axis.", "Only the nearest neighbours are listed, so longer bonds may be left out.", "A shallow level's depth isn't the hybrid's own, since the model takes its mass and permittivity from the study in r²SCAN.", "The remaining notes are on the crystal's structure and ground state.", "The gap in r²SCAN+rVV10 is typically 20 to 30% too narrow, by our tests.", "With spin–orbit coupling a gap in r²SCAN+rVV10 is usually too narrow, so it needn't be nearer the real one than the gap without."], "structure": {"cell": {"a": 14.217, "b": 6.359, "c": 6.354, "beta": 116.51}, "sites": [["Mg", "4c", 0.1182, 0, 0.3837], ["Cd", "4c", 0.1219, 0.5252, 0.8632], ["Te", "2a", 0, 0.2572, 0], ["Te", "4c", 0.2498, 0.2652, 0.7406], ["Se", "2b", 0, 0.77, 0.5]], "relaxed_in": "r²SCAN+rVV10", "starting_structure": "a calculated one from the Open Quantum Materials Database"}, "values": {"host_band_gap_eV": 2.32, "stable_charges": [1, 0], "transition_levels": [{"charges": "+1/0", "above_valence_band_eV": 2.29, "below_conduction_band_eV": 0.03, "kind": "shallow donor"}]}, "ground_state": {"method": "r²SCAN+rVV10", "program": "our DFT code", "energy_above_hull_meV_per_atom": 42, "magnetic_order": "none"}, "notes_on_the_results": {"notes": ["VASP then ran HSE06 on four of the defect's structures and on the perfect cell, with the atoms held. Those are the states that were stable in r²SCAN or might become so, and the hybrid hasn't tested any other charge. The valence-band top is the perfect cell's highest level, moved by r²SCAN's step from its k-point to the true top, and the gap of 2.3 eV is HSE06's by our DFT code. These values leave out spin–orbit coupling, which narrows the ground state's gap by 0.20 eV.", "As the Fermi level rises through the gap, the defect's charge goes from +1 to 0. (+1/0) is shallow: no deeper state of its electron was found, and a hydrogen-like model with a calculated band mass of 0.17 free-electron masses binds it by roughly 0.032 eV. No negative state was found to be stable in the gap (though the crossing (+1/−1) lies only 0.26 eV inside the conduction band).", "Counting from the valence-band top, the study from r²SCAN+rVV10's energies, in the same gap, has (+1/0) shallow, about 0.032 eV from the conduction-band bottom by a hydrogen-like model.", "At a charge of +1, it has 1 Se at 2.43 Å and 3 Te at 2.64 Å, where Mg had 1 Se at 2.57 Å and 3 Te at 2.78 Å.", "At a charge of −1 the extra electrons spread widely from each of the search's usual starting structures that settled in PBEsol, whose conduction band lies too low. So three distorted starting structures were relaxed again at a k-point where that band lies 0.52 eV higher. The lowest structure that kept those electrons localised was relaxed in r²SCAN+rVV10 at the usual k-point, and kept them there too."], "on_the_method": {"known_error": "Twenty donors' levels were 0.13 eV from measured ones on average, but the eight deeper than 0.1 eV were 0.3 off and the worst 1.2."}}, "run_times": {"this_property": ["Our DFT code, r²SCAN single point, 2 runs (8 atoms): 16 s (32 k-points) and 25 s (147 k-points) on 4 vCPUs (Intel Xeon).", "Our DFT code, r²SCAN single point with band energies, 2 runs (8 atoms, 32 k-points): 8 s (bands at 5 k-points) and 28 s (bands at 85 k-points) on 4 vCPUs (Intel Xeon 6975P-C).", "Our DFT code, HSE06 single point (8 atoms, 32 k-points): 58 s on 16 vCPUs (AMD EPYC).", "Our DFT code, r²SCAN single point with band energies (8 atoms, 75 k-points, bands at 4 k-points): 17 s on 4 vCPUs (AMD EPYC).", "Our DFT code, r²SCAN DFPT Γ-point phonons, permittivity and Born charges with their ground state (8 atoms, 60 k-points, 6×6×6 k-mesh for the density and further k-points of its own for the field's response): 1.8 min on 16 vCPUs (AMD EPYC).", "pydefect, finite-size charge corrections, 13 runs: 2 to 3 s each on 4 vCPUs (AMD EPYC), summing to 37 s.", "Its runs, timed or not, include those on the perfect crystal, and the semilocal search for the defect's structures."]}}